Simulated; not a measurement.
{"material": "A free film of body-centred tetragonal (P4₂/mnm) GaN with (100) faces, 6 layers of cations thick, in a 2×1 cell, at its crystal's own lattice, with 2 × (HF taken up) on each face of the cell", "series": ["A free film of a compound in the phase body-centred tetragonal (P4₂/mnm) with (100) faces, 6 layers of cations thick, in a 2×1 cell, at its crystal's own lattice, with 2 × (HF taken up) on each face of the cell. What changes is the compound.", "A free film of body-centred tetragonal (P4₂/mnm) GaN with (100) faces, 6 layers of cations thick, in a 2×1 cell, at its crystal's own lattice, with both faces ended alike. What changes is the ending."], "method": "Plane-wave PAW DFT in VASP 6.6.1, with static nuclei and a 600 eV cutoff, on a neutral periodic film of Ga24N24F4H4 with 14 Å of vacuum and a dipole correction. It was cut from the crystal's r²SCAN+rVV10 structure (indexed on a cell of 5.469, 5.469 and 3.188 Å at 90.0°, 90.0° and 90.0°), with a face of 6.375 × 5.469 Å at 90.0°. Energies are on a 3×2 k-mesh that is shifted off Γ. Levels are on a 3×4 one with Γ, which can miss a band's edge, and so are HSE06's energies, as differences from r²SCAN+rVV10's. One-shot HSE06 is HSE06's energy and levels on r²SCAN+rVV10's orbitals, without self-consistency. There is no vibrational energy, substrate or electrode. The learned potential PET-MAD, with an electrostatic term of ours, relaxed 689 arrangements of a face on 2 cuts of the crystal, with the inside held, and then 32 whole films. With its steps, r²SCAN+rVV10 relaxed 1 structure. No larger cell was searched, and no other phase unless the film fell into it. Its cations were cut only as they can be in the face's smallest cell. Every atom was free, with no symmetry. The other functionals' values are single points on that structure and on its crystal's. By our own marks, a film keeps its phase if at most a twentieth of its middle layers' bonds break, as few are new, and as vectors they lie within 0.35 Å of the crystal's on average. A bond that moves by over 1.2 Å counts as broken.", "known_errors": ["We have no measured energy for this sort of ending.", "The crystals' ionisation energies in HSE06, one-shot or self-consistent, against 9 from photoemission on oxides and GaN: 7% off on average (our mark is 10%), and 3 are too large in size; the changes between them are 71% off (mark 50%), and 24 of 27 go the right way. This missed our marks.", "A search with twice the effort, from another seed, found a lower form, by over 0.02 J/m², in 3 of 34 films with an ending or moved ions that keep their phase. The largest gain was 0.09 J/m², or 8% of their mean surface energy.", "The records give the forms so found, but a film with no such start may have missed as much.", "With hydrogen on the faces, the levels depend on which of several nearly tied arrangements is lowest. In 33 of our first 94 watered films with several forms, those within 0.1 eV of each other differed by over 0.5 eV in the vacuum's step, and by up to 1.9 eV, or 30% of an ionisation energy.", "In PBEsol, Quantum ESPRESSO's energies for each area differ from VASP's by 1.1% on average, in 82 of our bare films.", "On average over the 22 of our bare GaN films that had both, one-shot HSE06 differs from self-consistent HSE06 by 0.2% in the energy for each area, +0.15 eV (+2.4%) in the ionisation energy and -0.00 eV (-0.1%) in the gap."], "thickness_at_the_crystal's_density_nm": 1.64, "r²SCAN+rVV10_phase": "Of the 48 bonds that its middle has as cut, it has broken 0, and it has made 0 new. As vectors they lie 0.03 Å from the crystal's. The coordination there is 4.0. So it keeps its phase.", "energies": {"about": "The film's energy over that of its crystal and the gases, for the area of its two faces, so it's their mean. The cell takes up 4 HF, as free molecules at 0 K.", "surface_energy_J_per_m2": {"r²SCAN+rVV10": -0.626, "r²SCAN": -0.755, "PBEsol": -0.656, "LDA": -0.734, "one-shot HSE06": -0.697}, "the_compound's_usual_phase": "wurtzite (P6₃mc)", "the_film's_energy_over_that_phase's_crystal_and_the_gases_meV_per_cation": {"r²SCAN+rVV10": 12.5, "r²SCAN": -24.1, "PBEsol": -4.9, "LDA": -8.1, "one-shot HSE06": -22.4}, "its_own_crystal's_part_of_that_meV_per_cation": {"r²SCAN+rVV10": 125.9, "r²SCAN": 112.8, "PBEsol": 114.1, "LDA": 124.9, "one-shot HSE06": 104.0}, "coverage": "5.74 × (HF taken up) per nm²", "energy_of_the_change_from_the_bare_film_eV": {"for": "each (HF taken up)", "r²SCAN+rVV10": -2.302, "r²SCAN": -2.231, "PBEsol": -2.031, "LDA": -2.243, "one-shot HSE06": -2.066, "methods_agree_on_the_sign": "yes"}}, "r²SCAN+rVV10_stress": {"about": "The film's stress beyond its crystal's, as the mean of its two faces. It's positive where a face would shrink, and x is along the cell's first axis.", "surface_stress_N_per_m": {"xx": 0.15, "yy": 2.29, "xy": 0.0}}, "levels_eV": {"the_top's_vacuum_over_the_bottom's": {"r²SCAN+rVV10": 0.0, "r²SCAN": 0.0, "PBEsol": 0.0, "LDA": 0.0}, "about_the_edges": "Against the vacuum beside each face. The film's own edges are its last filled and first empty levels, wherever in the film they lie. The crystal's edges are those of the bulk, placed by the mean potential at the middle layers' cations, so they leave out surface states and confinement.", "the_film's_own_edges": {"r²SCAN+rVV10": {"top": {"ionisation_energy": 8.17, "electron_affinity": 5.59}, "bottom": {"ionisation_energy": 8.17, "electron_affinity": 5.6}, "gap": 2.57}, "one-shot HSE06": {"top": {"ionisation_energy": 8.71, "electron_affinity": 5.26}, "bottom": {"ionisation_energy": 8.71, "electron_affinity": 5.27}, "gap": 3.45}}, "the_crystal's_edges": {"r²SCAN+rVV10": {"top": {"ionisation_energy": 8.09, "electron_affinity": 5.81}, "bottom": {"ionisation_energy": 8.09, "electron_affinity": 5.81}, "gap": 2.28}, "one-shot HSE06": {"top": {"ionisation_energy": 8.63, "electron_affinity": 5.48}, "bottom": {"ionisation_energy": 8.63, "electron_affinity": 5.48}, "gap": 3.15}}, "change_in_the_crystal's_ionisation_energy_from_the_bare_film_as_the_faces'_mean": {"r²SCAN+rVV10": 2.15, "one-shot HSE06": 2.15, "methods_agree_on_the_sign": "yes"}}, "r²SCAN+rVV10_structure": {"about": "Coordinations are Hoppe's effective ones, with their weighted bond lengths. An anion's charge is Bader's, with its hydrogens'. A face's anions are those down to 1.2 Å under its outer layer of cations.", "space_group_within_0.05_A": "P2/m", "its_cut_leaves_two_like_faces": true, "the_crystal": {"coordination": 4.0, "bond_A": 1.946, "bader_charge_e": 1.63, "anions": ["8 N on 4 cations at 1.95 Å, -1.63 e"]}, "layers_of_cations_from_the_top": {"coordination": [3.9, 4.0, 4.0, 4.0, 4.0, 3.9], "bond_A": [1.925, 1.947, 1.946, 1.946, 1.947, 1.925], "bader_charge_e": [1.7, 1.63, 1.63, 1.63, 1.63, 1.7]}, "spacings_between_them_A": [2.766, 2.739, 2.736, 2.74, 2.766], "their_changes_from_the_crystal's_percent": [1.1, 0.2, 0.0, 0.2, 1.2], "each_face's_anions_and_any_foreign_ones_inside": {"top": ["2 F on 1 cation at 1.78 Å, -0.74 e", "2 N on 4 cations at 1.94 Å, -1.62 e", "2 NH on 3 cations at 1.96 Å, -1.04 e"], "bottom": ["2 F on 1 cation at 1.78 Å, -0.74 e", "2 N on 4 cations at 1.94 Å, -1.62 e", "2 NH on 3 cations at 1.96 Å, -1.04 e"]}, "cell_A": [[6.375, 0.0, 0.0], [0.0, 5.469, 0.0], [0.0, 0.0, 31.8]], "fractional_positions": {"F": "0.2490 0.7038 0.7802; 0.7491 0.7024 0.7801; 0.2488 0.2955 0.2198; 0.7489 0.2952 0.2198", "H": "0.2492 0.2320 0.7595; 0.7493 0.2320 0.7595; 0.7487 0.7669 0.2405; 0.2487 0.7668 0.2405", "N": "0.7493 0.1822 0.7283; 0.2493 0.1823 0.7283; 0.4994 0.6908 0.7019; 0.9994 0.6908 0.7019; 0.4994 0.3097 0.6422; 0.9994 0.3097 0.6422; 0.7494 0.8111 0.6164; 0.2494 0.8111 0.6164; 0.2493 0.1871 0.5555; 0.7493 0.1871 0.5555; 0.9993 0.6867 0.5306; 0.4993 0.6867 0.5306; 0.9992 0.3123 0.4694; 0.4992 0.3123 0.4694; 0.2492 0.8120 0.4445; 0.7492 0.8120 0.4445; 0.2490 0.1881 0.3836; 0.7490 0.1881 0.3836; 0.9990 0.6894 0.3577; 0.4990 0.6894 0.3577; 0.9989 0.3081 0.2981; 0.4989 0.3081 0.2981; 0.7487 0.8165 0.2716; 0.2487 0.8165 0.2716", "Ga": "0.7494 0.8193 0.7280; 0.2494 0.8195 0.7280; 0.4994 0.3314 0.7043; 0.9993 0.3314 0.7043; 0.4994 0.6756 0.6406; 0.9994 0.6756 0.6406; 0.2494 0.1736 0.6177; 0.7494 0.1736 0.6177; 0.7494 0.8239 0.5545; 0.2494 0.8239 0.5545; 0.9993 0.3242 0.5315; 0.4993 0.3242 0.5315; 0.9992 0.6749 0.4685; 0.4992 0.6749 0.4685; 0.2492 0.1752 0.4455; 0.7492 0.1752 0.4455; 0.2490 0.8255 0.3823; 0.7490 0.8255 0.3823; 0.9990 0.3235 0.3594; 0.4990 0.3235 0.3594; 0.9988 0.6674 0.2957; 0.4988 0.6674 0.2957; 0.7489 0.1794 0.2720; 0.2489 0.1794 0.2720"}}, "run_times": ["a crystal's r²SCAN+rVV10 relaxation in VASP, with steps from PET-MAD (8 atoms): 533 s on 16 vCPUs (AMD EPYC).", "a search of the faces with the learned potential PET-MAD, 7 runs (24 to 56 atoms): 68 to 229 s each on 16 vCPUs (AMD EPYC, Intel Xeon).", "a film's r²SCAN+rVV10 relaxation in VASP, with steps from PET-MAD (24 atoms): 575 s on 16 vCPUs (Intel Xeon).", "a film's r²SCAN+rVV10 relaxation in VASP, with steps from PET-MAD (56 atoms): 1,305 s on 32 vCPUs (AMD EPYC).", "relaxations with the learned potential PET-MAD, 3 runs (24 to 56 atoms): 18 to 49 s each on 8 vCPUs (AMD EPYC, Intel Xeon).", "a film's single points in VASP, in r²SCAN+rVV10, r²SCAN, PBEsol and the LDA, with Bader's charges by critic2 (56 atoms): 1,247 s on 32 vCPUs (AMD EPYC).", "a film's one-shot HSE06 single point in VASP, after one in r²SCAN+rVV10 (56 atoms): 936 s on 32 vCPUs (Intel Xeon).", "a crystal's single points in VASP, in r²SCAN+rVV10, r²SCAN, PBEsol and the LDA, with Bader's charges by critic2, 2 runs (8 to 16 atoms): 336 to 393 s each on 16 vCPUs (AMD EPYC).", "a crystal's one-shot HSE06 single point in VASP, after one in r²SCAN+rVV10, 3 runs (8 to 16 atoms): 201 to 620 s each on 16 vCPUs (AMD EPYC, Intel Xeon).", "a crystal's r²SCAN+rVV10 relaxation in VASP, with steps from PET-MAD (4 atoms): 391 s on 8 vCPUs (AMD EPYC).", "a crystal's single points in VASP, in r²SCAN+rVV10, r²SCAN, PBEsol and the LDA, with Bader's charges by critic2, 2 runs (4 to 8 atoms): 286 to 343 s each on 8 vCPUs (AMD EPYC).", "a crystal's one-shot HSE06 single point in VASP, after one in r²SCAN+rVV10 (4 atoms): 320 s on 8 vCPUs (AMD EPYC).", "a film's single points in VASP, in r²SCAN+rVV10, r²SCAN, PBEsol and the LDA, with Bader's charges by critic2 (24 atoms): 544 s on 16 vCPUs (Intel Xeon).", "a film's one-shot HSE06 single point in VASP, after one in r²SCAN+rVV10 (24 atoms): 731 s on 16 vCPUs (Intel Xeon).", "a molecule's r²SCAN+rVV10 relaxation in VASP, and its single points in the other functionals (2 atoms): 496 s on 16 vCPUs (AMD EPYC)."]}